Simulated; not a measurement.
{"material": "BeCu on Si(111)", "family": "metallic compounds on silicon and germanium", "design": {"semiconductor": "Si", "face": "(111)", "contact": "BeCu"}, "name": "BeCu on Si(111)", "semiconductor": "Si", "semiconductor_face": "(111)", "contact": "BeCu", "contact_structure": "relaxed from COD 9008807", "contact_space_group": "Pm-3m", "spin": "none, so any magnetic order is left out", "terminating_element": null, "segregated_element": null, "method": "Periodic cells of alternating semiconductor and contact, each with two interfaces and its own orientation of the contact, which takes the strain. The learned potential PET-MAD chose each cell's endings and arrangement. Our DFT code then relaxed all but the semiconductor's middle in r²SCAN (PAW, 480 eV). A barrier joins r²SCAN's Fermi level to the bulk's HSE06 band edges through the electrostatic potential in that middle, with spin–orbit coupling in the valence edge. It and the interface energy are means of the cell's two interfaces. The interface energy is against the bulk semiconductor and the strained contact, whose strain energy is the learned potential's, at the chemical potentials given, which are in the middle of any range that is left free, and against the pure element for any added atoms. That with no reservoir has each cell at the potentials that favour it least, of those that the two crystals allow. A relaxation has settled once its forces are under 0.12 eV/Å and the next step promises under 0.03 eV, or once they are under 0.35 eV/Å and two steps have gained under 0.03 eV.", "check_against_measurements": {"summary": "This method failed its comparison with measurements on such contacts. Against published barriers of 12 compound contacts on Si and Ge, half of them sputtered nitrides and most with one reading, it was 0.30 eV off (root mean square). The difference between two contacts was 0.36 eV off, which is worse than the 0.26 eV of predicting none, and had the right sign in only 7 of 18 pairs that differ by 0.2 eV or more. Three of the nitrides, including the worst miss, had an amorphous layer at the interface, which the calculation lacks, but it fails without them too. SiGe and interface energies are unchecked. So these values are this method's, and aren't known to be a real contact's.", "properties": {}}, "notes": ["every interface is clean and at 0 K; the search lets the outer 3 to 4 Å of each crystal mix, which for a reactive metal can take up most or all of the contact, as that may be only 11 Å thick", "the search is short and can miss the lowest arrangement, and the barriers have no image lowering or band bending", "the k-mesh is shifted to leave out the zone's centre, so states at a band's very edge aren't sampled; a negative barrier means that the Fermi level lies in the band, and its size is rough", "VASP supplied the band edges' small steps from the k-mesh to the true extrema, and the spin–orbit shift"], "electron_barrier_eV": 0.64, "hole_barrier_eV": 0.48, "hse06_band_gap_eV": 1.12, "interface_energy_J_per_m2": 0.79, "interface_energy_with_no_reservoir_J_per_m2": 0.84, "values_are": "means over the cells", "cells_without_a_result": 0, "barrier_standard_error_eV": 0.08, "barrier_standard_error_is": "from the 0.14 eV by which such a contact's cells usually scatter", "chemical_potentials_against_the_elements_eV": {"Si": 0.0, "Be": -0.11, "Cu": -0.11}, "cells": [{"contact_face": "(111)", "contact_strains_percent": [1.7, 1.7], "area_angstrom2": 38.4, "formula": "Be24Cu27Si42", "electron_barrier_eV": 0.52, "hole_barrier_eV": 0.6, "interface_energy_J_per_m2": 0.6, "k_mesh": [6, 6, 1], "largest_force_eV_per_angstrom": 0.046, "relaxation_settled": true, "thickest_mixed_layer_angstrom": 0.0, "contact_atoms": 51, "contact_atoms_over_3.6_angstrom_from_the_semiconductors": 33, "structure_from_the_learned_potential": {"lattice_angstrom": [[0.0, 6.662, 0.0], [-5.77, -3.331, 0.0], [-0.01, 0.0, 34.98]], "species": ["Cu", "Cu", "Cu", "Be", "Be", "Be", "Cu", "Cu", "Cu", "Be", "Be", "Be", "Cu", "Cu", "Cu", "Si", "Si", "Si", "Si", "Si", "Si", "Si", "Si", "Si", "Si", "Si", "Si", "Si", "Si", "Si", "Si", "Si", "Si", "Si", "Si", "Si", "Si", "Si", "Si", "Si", "Si", "Si", "Si", "Si", "Si", "Si", "Si", "Si", "Si", "Si", "Si", "Si", "Si", "Si", "Si", "Si", "Si", "Cu", "Cu", "Cu", "Be", "Be", "Be", "Cu", "Cu", "Cu", "Be", "Be", "Be", "Cu", "Cu", "Cu", "Be", "Be", "Be", "Cu", "Cu", "Cu", "Be", "Be", "Be", "Cu", "Cu", "Cu", "Be", "Be", "Be", "Cu", "Cu", "Cu", "Be", "Be", "Be"], "cartesian_positions_angstrom": [[-1.922, 1.111, -14.349], [-3.845, 4.442, -14.35], [-5.768, 1.111, -14.349], [-5.768, -1.11, -13.75], [-3.844, 2.221, -13.75], [-1.921, 5.552, -13.75], [-5.768, 3.332, -12.942], [-1.921, 3.332, -12.942], [-3.844, 0.001, -12.942], [-3.843, 4.442, -11.877], [-5.766, 1.11, -11.878], [-1.92, 1.11, -11.878], [-5.766, -1.11, -11.41], [-3.843, 2.221, -11.41], [-1.919, 5.552, -11.41], [-3.844, 0.003, -10.586], [-1.92, 3.334, -10.586], [-5.767, 3.334, -10.586], [-3.842, 0.001, -8.247], [-5.766, 3.336, -8.246], [-1.916, 3.335, -8.247], [-5.763, 1.114, -7.462], [-1.92, 1.113, -7.462], [-3.84, 4.442, -7.462], [-1.923, 1.11, -5.104], [-3.846, -2.221, -5.104], [0.0, 4.442, -5.104], [0.0, 2.221, -4.318], [-1.923, -1.11, -4.318], [-3.846, 2.221, -4.318], [0.0, 2.221, -1.963], [-1.923, -1.11, -1.963], [-3.846, 2.221, -1.963], [-3.846, 0.0, -1.178], [0.0, 6.662, -1.178], [-1.923, 3.331, -1.178], [-3.846, 0.0, 1.178], [0.0, 6.662, 1.178], [-1.923, 3.331, 1.178], [-1.923, 1.11, 1.963], [-3.846, -2.221, 1.963], [0.0, 4.442, 1.963], [-1.923, 1.11, 4.318], [-3.846, -2.221, 4.318], [0.0, 4.442, 4.318], [0.0, 2.221, 5.104], [-1.923, -1.11, 5.104], [-3.846, 2.221, 5.104], [-1.927, 5.55, 7.461], [-5.775, -1.112, 7.462], [-3.85, 2.218, 7.461], [-3.851, -0.003, 8.245], [-1.928, 3.329, 8.245], [-5.774, 3.329, 8.245], [-1.94, 3.333, 10.586], [-0.017, 0.002, 10.586], [-3.863, 0.002, 10.586], [-1.939, 1.112, 11.412], [-3.862, -2.219, 11.412], [-0.016, 4.443, 11.412], [-3.862, 2.221, 11.875], [-0.015, 2.221, 11.875], [-1.939, -1.11, 11.875], [-0.013, 0.002, 12.943], [-1.936, 3.333, 12.943], [-3.86, 0.002, 12.943], [-1.935, 1.11, 13.749], [-3.858, -2.221, 13.749], [-0.012, 4.442, 13.75], [-3.858, 2.222, 14.349], [-0.012, 2.222, 14.349], [-1.935, -1.109, 14.349], [-1.935, 3.331, 15.205], [-0.011, 0.0, 15.205], [-3.858, 0.0, 15.205], [-0.01, 4.443, 16.001], [-3.856, -2.219, 16.001], [-1.933, 1.112, 16.001], [-3.856, 2.221, 16.668], [-1.933, -1.11, 16.669], [-0.01, 2.221, 16.668], [-1.933, 3.333, 17.491], [-0.01, 0.002, 17.491], [-3.856, 0.002, 17.491], [-0.01, 4.442, 18.309], [-3.856, -2.22, 18.309], [-1.933, 1.111, 18.309], [-3.856, 2.222, 18.979], [-1.932, -1.109, 18.979], [-0.009, 2.222, 18.979], [-1.932, 3.331, 19.775], [-0.009, 0.0, 19.775], [-3.855, 0.0, 19.775]]}, "structure_relaxed_in_r2scan": {"lattice_angstrom": [[0.0, 6.662, 0.0], [-5.77, -3.331, 0.0], [-0.045, 0.018, 35.003]], "species": ["Cu", "Cu", "Cu", "Be", "Be", "Be", "Cu", "Cu", "Cu", "Be", "Be", "Be", "Cu", "Cu", "Cu", "Si", "Si", "Si", "Si", "Si", "Si", "Si", "Si", "Si", "Si", "Si", "Si", "Si", "Si", "Si", "Si", "Si", "Si", "Si", "Si", "Si", "Si", "Si", "Si", "Si", "Si", "Si", "Si", "Si", "Si", "Si", "Si", "Si", "Si", "Si", "Si", "Si", "Si", "Si", "Si", "Si", "Si", "Cu", "Cu", "Cu", "Be", "Be", "Be", "Cu", "Cu", "Cu", "Be", "Be", "Be", "Cu", "Cu", "Cu", "Be", "Be", "Be", "Cu", "Cu", "Cu", "Be", "Be", "Be", "Cu", "Cu", "Cu", "Be", "Be", "Be", "Cu", "Cu", "Cu", "Be", "Be", "Be"], "cartesian_positions_angstrom": [[-1.917, 1.11, -14.309], [-3.84, 4.441, -14.309], [-5.763, 1.11, -14.309], [-5.756, -1.115, -13.79], [-3.833, 2.216, -13.79], [-1.91, 5.547, -13.79], [-5.781, 3.34, -12.927], [-1.934, 3.34, -12.927], [-3.857, 0.009, -12.927], [-3.847, 4.445, -11.818], [-5.77, 1.114, -11.818], [-1.923, 1.114, -11.818], [-5.751, -1.118, -11.446], [-3.828, 2.213, -11.446], [-1.905, 5.544, -11.446], [-3.863, 0.013, -10.578], [-1.94, 3.344, -10.578], [-5.786, 3.344, -10.578], [-3.848, 0.003, -8.244], [-5.771, 3.334, -8.244], [-1.925, 3.335, -8.243], [-5.767, 1.111, -7.462], [-1.921, 1.112, -7.462], [-3.844, 4.443, -7.462], [-1.923, 1.11, -5.104], [-3.846, -2.221, -5.104], [0.0, 4.442, -5.104], [0.0, 2.221, -4.318], [-1.923, -1.11, -4.318], [-3.846, 2.221, -4.318], [0.0, 2.221, -1.963], [-1.923, -1.11, -1.963], [-3.846, 2.221, -1.963], [-3.846, 0.0, -1.178], [0.0, 6.662, -1.178], [-1.923, 3.331, -1.178], [-3.846, 0.0, 1.178], [0.0, 6.662, 1.178], [-1.923, 3.331, 1.178], [-1.923, 1.11, 1.963], [-3.846, -2.221, 1.963], [0.0, 4.442, 1.963], [-1.923, 1.11, 4.318], [-3.846, -2.221, 4.318], [0.0, 4.442, 4.318], [0.0, 2.221, 5.104], [-1.923, -1.11, 5.104], [-3.846, 2.221, 5.104], [-1.927, 5.552, 7.461], [-5.773, -1.111, 7.461], [-3.85, 2.22, 7.461], [-3.846, -0.003, 8.241], [-1.923, 3.329, 8.241], [-5.77, 3.329, 8.241], [-1.911, 3.318, 10.574], [0.012, -0.013, 10.574], [-3.834, -0.013, 10.574], [-1.944, 1.117, 11.442], [-3.868, -2.214, 11.442], [-0.021, 4.448, 11.442], [-3.848, 2.216, 11.813], [-0.002, 2.216, 11.813], [-1.925, -1.115, 11.813], [0.011, -0.012, 12.923], [-1.913, 3.319, 12.923], [-3.836, -0.012, 12.923], [-1.935, 1.112, 13.785], [-3.858, -2.22, 13.785], [-0.012, 4.443, 13.785], [-3.85, 2.217, 14.302], [-0.004, 2.217, 14.302], [-1.927, -1.114, 14.302], [-1.926, 3.327, 15.195], [-0.003, -0.004, 15.195], [-3.849, -0.004, 15.195], [-0.014, 4.445, 16.034], [-3.861, -2.218, 16.034], [-1.938, 1.114, 16.034], [-3.856, 2.222, 16.626], [-1.933, -1.11, 16.626], [-0.01, 2.221, 16.626], [-1.94, 3.335, 17.498], [-0.017, 0.004, 17.498], [-3.863, 0.004, 17.498], [-0.023, 4.45, 18.37], [-3.87, -2.213, 18.37], [-1.947, 1.118, 18.37], [-3.866, 2.227, 18.962], [-1.943, -1.104, 18.962], [-0.02, 2.227, 18.962], [-1.958, 3.346, 19.802], [-0.034, 0.014, 19.802], [-3.881, 0.014, 19.802]]}}, {"contact_face": "(111)", "contact_strains_percent": [1.7, 1.7], "area_angstrom2": 38.4, "formula": "Be24Cu27Si42", "electron_barrier_eV": 0.6, "hole_barrier_eV": 0.52, "interface_energy_J_per_m2": 0.61, "k_mesh": [6, 6, 1], "largest_force_eV_per_angstrom": 0.043, "relaxation_settled": true, "thickest_mixed_layer_angstrom": 0.0, "contact_atoms": 51, "contact_atoms_over_3.6_angstrom_from_the_semiconductors": 33, "structure_from_the_learned_potential": {"lattice_angstrom": [[0.0, 6.662, 0.0], [-5.77, -3.331, 0.0], [-0.017, 0.005, 34.997]], "species": ["Cu", "Cu", "Cu", "Be", "Be", "Be", "Cu", "Cu", "Cu", "Be", "Be", "Be", "Cu", "Cu", "Cu", "Si", "Si", "Si", "Si", "Si", "Si", "Si", "Si", "Si", "Si", "Si", "Si", "Si", "Si", "Si", "Si", "Si", "Si", "Si", "Si", "Si", "Si", "Si", "Si", "Si", "Si", "Si", "Si", "Si", "Si", "Si", "Si", "Si", "Si", "Si", "Si", "Si", "Si", "Si", "Si", "Si", "Si", "Cu", "Cu", "Cu", "Be", "Be", "Be", "Cu", "Cu", "Cu", "Be", "Be", "Be", "Cu", "Cu", "Cu", "Be", "Be", "Be", "Cu", "Cu", "Cu", "Be", "Be", "Be", "Cu", "Cu", "Cu", "Be", "Be", "Be", "Cu", "Cu", "Cu", "Be", "Be", "Be"], "cartesian_positions_angstrom": [[-3.845, 2.218, -14.35], [-5.768, -1.113, -14.35], [-1.922, 5.55, -14.35], [-1.921, 1.107, -13.768], [-5.767, 1.107, -13.768], [-3.844, 4.438, -13.768], [-1.922, 3.33, -12.953], [-5.769, 3.33, -12.953], [-3.846, -0.001, -12.953], [-3.844, 2.222, -11.859], [-5.767, -1.11, -11.859], [-1.92, 5.553, -11.859], [-1.92, 1.113, -11.437], [-3.844, 4.444, -11.437], [-5.767, 1.113, -11.437], [-5.768, 3.335, -10.596], [-1.921, 3.335, -10.596], [-3.844, 0.004, -10.596], [-3.84, 0.001, -8.249], [-1.917, 3.332, -8.249], [-5.763, 3.332, -8.249], [-5.764, 1.111, -7.465], [-1.917, 1.11, -7.465], [-3.84, 4.442, -7.465], [-1.923, 1.11, -5.104], [-3.846, -2.221, -5.104], [0.0, 4.442, -5.104], [0.0, 2.221, -4.318], [-1.923, -1.11, -4.318], [-3.846, 2.221, -4.318], [0.0, 2.221, -1.963], [-1.923, -1.11, -1.963], [-3.846, 2.221, -1.963], [-3.846, 0.0, -1.178], [0.0, 6.662, -1.178], [-1.923, 3.331, -1.178], [-3.846, 0.0, 1.178], [0.0, 6.662, 1.178], [-1.923, 3.331, 1.178], [-1.923, 1.11, 1.963], [-3.846, -2.221, 1.963], [0.0, 4.442, 1.963], [-1.923, 1.11, 4.318], [-3.846, -2.221, 4.318], [0.0, 4.442, 4.318], [0.0, 2.221, 5.104], [-1.923, -1.11, 5.104], [-3.846, 2.221, 5.104], [-3.851, 2.219, 7.464], [-1.928, 5.55, 7.464], [-5.774, -1.112, 7.464], [-3.852, -0.002, 8.248], [-5.774, 3.329, 8.247], [-1.928, 3.329, 8.248], [-3.863, -0.004, 10.595], [-0.017, -0.004, 10.595], [-1.94, 3.327, 10.595], [-0.016, 2.216, 11.439], [-1.939, 5.547, 11.439], [-3.862, 2.216, 11.439], [-0.016, 4.436, 11.856], [-1.939, 1.105, 11.856], [-3.862, 4.436, 11.856], [-3.863, -0.002, 12.954], [-0.016, -0.002, 12.954], [-1.94, 3.329, 12.954], [-0.016, 2.219, 13.767], [-1.939, 5.55, 13.767], [-3.862, 2.219, 13.767], [-0.016, 4.441, 14.35], [-1.939, 1.11, 14.35], [-3.862, -2.221, 14.35], [-0.015, -0.001, 15.214], [-1.938, 3.33, 15.214], [-3.861, -0.001, 15.214], [-3.861, 2.222, 16.015], [-0.015, 2.222, 16.015], [-1.938, -1.109, 16.015], [-1.937, 1.11, 16.672], [-3.861, -2.221, 16.672], [-0.014, 4.442, 16.672], [-0.015, 0.002, 17.499], [-1.939, 3.333, 17.499], [-3.862, 0.002, 17.499], [-3.861, 2.222, 18.323], [-0.014, 2.222, 18.323], [-1.938, -1.109, 18.323], [-1.938, 1.113, 18.983], [-3.861, -2.218, 18.983], [-0.015, 4.444, 18.983], [-0.015, 0.001, 19.783], [-1.938, 3.332, 19.783], [-3.861, 0.001, 19.783]]}, "structure_relaxed_in_r2scan": {"lattice_angstrom": [[0.0, 6.662, 0.0], [-5.77, -3.331, 0.0], [0.024, -0.024, 35.027]], "species": ["Cu", "Cu", "Cu", "Be", "Be", "Be", "Cu", "Cu", "Cu", "Be", "Be", "Be", "Cu", "Cu", "Cu", "Si", "Si", "Si", "Si", "Si", "Si", "Si", "Si", "Si", "Si", "Si", "Si", "Si", "Si", "Si", "Si", "Si", "Si", "Si", "Si", "Si", "Si", "Si", "Si", "Si", "Si", "Si", "Si", "Si", "Si", "Si", "Si", "Si", "Si", "Si", "Si", "Si", "Si", "Si", "Si", "Si", "Si", "Cu", "Cu", "Cu", "Be", "Be", "Be", "Cu", "Cu", "Cu", "Be", "Be", "Be", "Cu", "Cu", "Cu", "Be", "Be", "Be", "Cu", "Cu", "Cu", "Be", "Be", "Be", "Cu", "Cu", "Cu", "Be", "Be", "Be", "Cu", "Cu", "Cu", "Be", "Be", "Be"], "cartesian_positions_angstrom": [[-3.854, 2.226, -14.323], [-5.777, -1.105, -14.323], [-1.931, 5.557, -14.323], [-1.939, 1.12, -13.809], [-5.785, 1.12, -13.809], [-3.862, 4.451, -13.809], [-1.913, 3.326, -12.937], [-5.759, 3.326, -12.937], [-3.836, -0.005, -12.937], [-3.851, 2.225, -11.815], [-5.774, -1.106, -11.815], [-1.928, 5.556, -11.815], [-1.948, 1.126, -11.473], [-3.872, 4.458, -11.473], [-5.795, 1.126, -11.473], [-5.762, 3.329, -10.586], [-1.916, 3.329, -10.586], [-3.839, -0.002, -10.586], [-3.838, -0.002, -8.245], [-1.915, 3.329, -8.245], [-5.762, 3.329, -8.245], [-5.76, 1.107, -7.461], [-1.914, 1.107, -7.461], [-3.837, 4.438, -7.461], [-1.923, 1.11, -5.104], [-3.846, -2.221, -5.104], [0.0, 4.442, -5.104], [0.0, 2.221, -4.318], [-1.923, -1.11, -4.318], [-3.846, 2.221, -4.318], [0.0, 2.221, -1.963], [-1.923, -1.11, -1.963], [-3.846, 2.221, -1.963], [-3.846, 0.0, -1.178], [0.0, 6.662, -1.178], [-1.923, 3.331, -1.178], [-3.846, 0.0, 1.178], [0.0, 6.662, 1.178], [-1.923, 3.331, 1.178], [-1.923, 1.11, 1.963], [-3.846, -2.221, 1.963], [0.0, 4.442, 1.963], [-1.923, 1.11, 4.318], [-3.846, -2.221, 4.318], [0.0, 4.442, 4.318], [0.0, 2.221, 5.104], [-1.923, -1.11, 5.104], [-3.846, 2.221, 5.104], [-3.86, 2.226, 7.459], [-1.936, 5.557, 7.459], [-5.783, -1.106, 7.46], [-3.859, 0.004, 8.243], [-5.782, 3.335, 8.242], [-1.935, 3.335, 8.243], [-3.868, 0.003, 10.581], [-0.022, 0.003, 10.581], [-1.945, 3.334, 10.581], [0.01, 2.206, 11.467], [-1.914, 5.537, 11.467], [-3.837, 2.206, 11.467], [-0.012, 4.438, 11.808], [-1.935, 1.107, 11.808], [-3.858, 4.438, 11.808], [-3.878, 0.01, 12.931], [-0.032, 0.01, 12.931], [-1.955, 3.341, 12.931], [-0.008, 2.217, 13.801], [-1.932, 5.548, 13.801], [-3.855, 2.217, 13.801], [-0.018, 4.443, 14.314], [-1.941, 1.112, 14.314], [-3.864, -2.219, 14.314], [-0.019, 0.002, 15.206], [-1.942, 3.333, 15.206], [-3.865, 0.002, 15.206], [-3.854, 2.216, 16.045], [-0.007, 2.216, 16.045], [-1.931, -1.115, 16.045], [-1.937, 1.11, 16.635], [-3.86, -2.221, 16.635], [-0.013, 4.441, 16.635], [-0.006, -0.005, 17.508], [-1.93, 3.326, 17.508], [-3.853, -0.005, 17.508], [-3.845, 2.212, 18.382], [0.001, 2.212, 18.382], [-1.922, -1.119, 18.382], [-1.927, 1.104, 18.972], [-3.85, -2.227, 18.972], [-0.004, 4.436, 18.972], [0.012, -0.015, 19.812], [-1.912, 3.316, 19.812], [-3.835, -0.015, 19.812]]}}, {"contact_face": "(110)", "contact_strains_percent": [1.7, -0.3], "area_angstrom2": 102.5, "formula": "Be69Cu70Si129", "electron_barrier_eV": 0.78, "hole_barrier_eV": 0.33, "interface_energy_J_per_m2": 1.15, "k_mesh": [4, 2, 1], "largest_force_eV_per_angstrom": 0.057, "relaxation_settled": true, "thickest_mixed_layer_angstrom": 0.1, "contact_atoms": 139, "contact_atoms_over_3.6_angstrom_from_the_semiconductors": 96, "structure_from_the_learned_potential": {"lattice_angstrom": [[7.693, 0.0, 0.0], [0.0, 13.324, 0.0], [-3.823, 5.971, 38.429]], "species": ["Cu", "Cu", "Cu", "Cu", "Be", "Be", "Cu", "Cu", "Be", "Be", "Cu", "Cu", "Cu", "Cu", "Be", "Be", "Be", "Be", "Be", "Be", "Be", "Be", "Cu", "Cu", "Be", "Be", "Be", "Be", "Cu", "Cu", "Be", "Be", "Be", "Be", "Cu", "Cu", "Cu", "Cu", "Cu", "Cu", "Si", "Si", "Si", "Si", "Si", "Si", "Si", "Si", "Si", "Si", "Si", "Si", "Si", "Si", "Si", "Si", "Si", "Si", "Si", "Si", "Si", "Si", "Si", "Si", "Si", "Si", "Si", "Si", "Si", "Si", "Si", "Si", "Si", "Si", "Si", "Si", "Si", "Si", "Si", "Si", "Si", "Si", "Si", "Si", "Si", "Si", "Si", "Si", "Si", "Si", "Si", "Si", "Si", "Si", "Si", "Si", "Si", "Si", "Si", "Si", "Si", "Si", "Si", "Si", "Si", "Si", "Si", "Si", "Si", "Si", "Si", "Si", "Si", "Si", "Si", "Si", "Si", "Si", "Si", "Si", "Si", "Si", "Si", "Si", "Si", "Si", "Si", "Si", "Si", "Si", "Si", "Si", "Si", "Si", "Si", "Si", "Si", "Si", "Si", "Si", "Si", "Si", "Si", "Si", "Si", "Si", "Si", "Si", "Si", "Si", "Si", "Si", "Si", "Si", "Si", "Si", "Si", "Si", "Si", "Si", "Si", "Si", "Si", "Si", "Si", "Si", "Si", "Si", "Cu", "Cu", "Cu", "Cu", "Cu", "Si", "Cu", "Be", "Be", "Be", "Be", "Be", "Be", "Be", "Cu", "Cu", "Cu", "Cu", "Be", "Be", "Be", "Be", "Cu", "Cu", "Be", "Be", "Be", "Be", "Be", "Cu", "Be", "Cu", "Cu", "Be", "Be", "Cu", "Cu", "Cu", "Cu", "Cu", "Cu", "Be", "Cu", "Be", "Cu", "Be", "Cu", "Be", "Cu", "Be", "Cu", "Be", "Cu", "Be", "Cu", "Be", "Cu", "Be", "Cu", "Be", "Cu", "Be", "Cu", "Be", "Cu", "Be", "Cu", "Be", "Cu", "Be", "Cu", "Be", "Cu", "Be", "Cu", "Be", "Cu", "Be", "Cu", "Be", "Cu", "Be", "Cu", "Be", "Cu", "Be", "Cu", "Be", "Cu", "Be", "Cu", "Be", "Cu", "Be", "Cu", "Be", "Cu", "Be", "Cu", "Be"], "cartesian_positions_angstrom": [[6.771, 5.732, -15.48], [2.924, 5.731, -15.48], [2.864, 8.384, -15.467], [6.711, 8.383, -15.466], [0.967, 7.052, -15.449], [4.813, 7.051, -15.449], [6.708, 3.067, -15.429], [2.861, 3.066, -15.43], [4.811, 9.74, -15.418], [0.964, 9.74, -15.418], [6.744, 11.047, -15.402], [2.902, 0.394, -15.397], [2.897, 11.047, -15.403], [6.748, 0.393, -15.395], [4.816, 4.379, -15.411], [0.969, 4.378, -15.412], [4.814, 12.398, -15.366], [0.968, 12.398, -15.367], [0.965, 1.711, -15.365], [4.812, 1.711, -15.365], [6.777, 1.768, -13.61], [2.93, 1.767, -13.61], [0.934, 8.37, -13.613], [4.78, 8.37, -13.612], [6.705, 12.372, -13.591], [2.858, 12.373, -13.592], [6.717, 4.461, -13.603], [2.87, 4.461, -13.603], [4.855, 5.74, -13.595], [1.009, 5.74, -13.595], [2.937, 9.645, -13.58], [6.783, 9.645, -13.579], [2.879, 7.038, -13.571], [6.725, 7.037, -13.569], [0.918, 3.086, -13.52], [4.764, 3.086, -13.52], [1.013, 11.034, -13.506], [4.858, 11.034, -13.506], [4.832, 0.394, -13.435], [0.985, 0.394, -13.435], [7.698, 8.897, -11.476], [1.893, 12.238, -11.465], [5.739, 12.238, -11.465], [3.852, 8.897, -11.476], [0.019, 2.21, -11.465], [3.865, 2.21, -11.465], [5.815, 5.548, -11.462], [1.969, 5.548, -11.463], [1.919, 10.007, -10.643], [5.765, 10.007, -10.643], [5.796, 3.323, -10.629], [1.949, 3.323, -10.628], [0.028, 6.667, -10.632], [3.875, 6.667, -10.632], [3.835, 13.329, -10.612], [7.682, 13.329, -10.612], [1.938, 9.999, -8.259], [5.783, 10.002, -8.26], [5.775, 3.336, -8.252], [1.93, 3.332, -8.252], [3.854, 6.668, -8.253], [0.005, 6.667, -8.253], [0.001, 13.327, -8.242], [3.849, 13.329, -8.242], [1.929, 7.778, -7.467], [3.852, 4.446, -7.465], [5.776, 7.782, -7.467], [0.012, 11.105, -7.464], [0.007, 4.445, -7.465], [3.857, 11.107, -7.464], [5.773, 1.116, -7.461], [1.926, 1.114, -7.461], [5.77, 7.773, -5.104], [1.923, 7.773, -5.104], [0.0, 11.104, -5.104], [5.77, 1.11, -5.104], [3.846, 11.104, -5.104], [1.923, 1.11, -5.104], [0.0, 4.442, -5.104], [3.846, 4.442, -5.104], [0.0, 8.883, -4.318], [3.846, 8.883, -4.318], [1.923, 12.214, -4.318], [0.0, 2.221, -4.318], [5.77, 12.214, -4.318], [3.846, 2.221, -4.318], [1.923, 5.552, -4.318], [5.77, 5.552, -4.318], [0.0, 8.883, -1.963], [3.846, 8.883, -1.963], [1.923, 12.214, -1.963], [0.0, 2.221, -1.963], [5.77, 12.214, -1.963], [3.846, 2.221, -1.963], [1.923, 5.552, -1.963], [5.77, 5.552, -1.963], [1.923, 9.993, -1.178], [5.77, 9.993, -1.178], [3.846, 13.324, -1.178], [1.923, 3.331, -1.178], [0.0, 0.0, -1.178], [5.77, 3.331, -1.178], [3.846, 6.662, -1.178], [0.0, 6.662, -1.178], [1.923, 9.993, 1.178], [5.77, 9.993, 1.178], [3.846, 13.324, 1.178], [1.923, 3.331, 1.178], [7.693, 13.324, 1.178], [5.77, 3.331, 1.178], [3.846, 6.662, 1.178], [7.693, 6.662, 1.178], [3.846, 11.104, 1.963], [0.0, 11.104, 1.963], [5.77, 1.11, 1.963], [3.846, 4.442, 1.963], [1.923, 1.11, 1.963], [0.0, 4.442, 1.963], [5.77, 7.773, 1.963], [1.923, 7.773, 1.963], [3.846, 11.104, 4.318], [7.693, 11.104, 4.318], [5.77, 1.11, 4.318], [3.846, 4.442, 4.318], [1.923, 1.11, 4.318], [7.693, 4.442, 4.318], [5.77, 7.773, 4.318], [1.923, 7.773, 4.318], [5.77, 12.214, 5.104], [1.923, 12.214, 5.104], [0.0, 2.221, 5.104], [5.77, 5.552, 5.104], [3.846, 2.221, 5.104], [1.923, 5.552, 5.104], [0.0, 8.883, 5.104], [3.846, 8.883, 5.104], [3.847, 8.893, 7.461], [1.913, 5.547, 7.459], [5.762, 5.547, 7.462], [7.677, 2.212, 7.46], [0.0, 8.883, 7.467], [3.835, 2.215, 7.463], [1.918, 12.215, 7.468], [5.764, 12.213, 7.47], [3.837, 6.67, 8.224], [1.905, 3.322, 8.234], [5.755, 3.326, 8.25], [7.684, 6.659, 8.245], [3.841, 13.321, 8.26], [7.688, 13.32, 8.261], [1.924, 9.994, 8.258], [5.774, 9.992, 8.264], [3.822, 6.685, 10.588], [1.893, 3.32, 10.6], [7.666, 6.658, 10.62], [5.778, 3.316, 10.63], [1.914, 9.989, 10.64], [3.864, 13.313, 10.64], [0.023, 13.314, 10.643], [5.762, 9.984, 10.65], [3.815, 4.452, 11.358], [1.882, 7.765, 11.467], [7.667, 4.443, 11.47], [5.802, 1.098, 11.476], [1.959, 1.113, 11.478], [5.73, 7.754, 11.479], [3.849, 11.087, 11.496], [0.004, 11.088, 11.495], [0.974, 6.399, 13.456], [4.808, 3.62, 13.508], [4.865, 9.063, 13.519], [1.036, 9.054, 13.516], [4.918, 6.432, 13.509], [2.912, 5.02, 13.557], [0.894, 3.649, 13.557], [6.727, 13.053, 13.602], [2.881, 13.044, 13.612], [6.804, 10.428, 13.614], [2.873, 2.25, 13.631], [2.951, 10.45, 13.62], [2.884, 7.704, 13.607], [6.73, 2.272, 13.633], [1.011, 1.009, 13.626], [4.858, 1.012, 13.623], [0.943, 11.717, 13.628], [4.795, 11.715, 13.629], [6.74, 7.75, 13.62], [6.777, 4.977, 13.634], [4.846, 5.031, 15.374], [0.986, 7.704, 15.403], [2.918, 9.036, 15.428], [6.771, 6.375, 15.418], [4.858, 7.728, 15.426], [0.993, 10.348, 15.439], [0.961, 5.048, 15.432], [4.85, 2.362, 15.448], [4.832, 10.348, 15.445], [6.769, 9.057, 15.445], [0.985, 2.356, 15.46], [6.741, 3.684, 15.466], [2.892, 3.676, 15.476], [4.834, 13.024, 15.479], [0.991, 13.025, 15.482], [6.736, 11.701, 15.496], [2.89, 11.701, 15.504], [2.939, 6.402, 15.489], [2.944, 1.026, 15.52], [6.788, 1.015, 15.522], [4.839, 6.363, 17.314], [6.765, 5.048, 17.331], [0.99, 6.374, 17.321], [2.908, 5.04, 17.352], [4.837, 9.024, 17.336], [6.762, 7.693, 17.324], [0.985, 9.021, 17.328], [2.919, 7.708, 17.348], [4.837, 11.684, 17.353], [6.756, 10.346, 17.357], [0.992, 11.681, 17.352], [2.909, 10.335, 17.351], [4.836, 1.042, 17.363], [6.761, 13.019, 17.385], [0.988, 1.04, 17.368], [2.914, 13.022, 17.383], [4.842, 3.72, 17.322], [6.762, 2.382, 17.365], [0.992, 3.713, 17.339], [2.916, 2.389, 17.366], [2.912, 6.368, 19.238], [4.836, 5.045, 19.229], [6.757, 6.368, 19.228], [0.99, 5.047, 19.231], [2.915, 9.012, 19.237], [4.836, 7.683, 19.227], [6.761, 9.007, 19.231], [0.991, 7.687, 19.23], [2.912, 11.677, 19.231], [4.838, 10.338, 19.233], [6.759, 11.678, 19.234], [0.99, 10.336, 19.23], [2.913, 1.052, 19.236], [4.836, 13.024, 19.234], [6.759, 1.052, 19.237], [0.99, 13.023, 19.235], [2.914, 3.722, 19.241], [4.837, 2.397, 19.231], [6.76, 3.725, 19.232], [0.99, 2.393, 19.238], [0.991, 6.366, 21.146], [2.917, 5.04, 21.134], [4.838, 6.365, 21.144], [6.763, 5.04, 21.13], [0.989, 9.013, 21.134], [2.909, 7.684, 21.131], [4.836, 9.012, 21.133], [6.756, 7.684, 21.127], [0.989, 11.682, 21.107], [2.915, 10.343, 21.102], [4.836, 11.683, 21.107], [6.76, 10.34, 21.1], [0.991, 1.047, 21.114], [2.915, 13.029, 21.082], [4.838, 1.049, 21.112], [6.761, 13.029, 21.083], [0.986, 3.72, 21.138], [2.908, 2.39, 21.112], [4.833, 3.72, 21.136], [6.756, 2.393, 21.108]]}, "structure_relaxed_in_r2scan": {"lattice_angstrom": [[7.693, 0.0, 0.0], [0.0, 13.324, 0.0], [-3.817, 5.92, 38.49]], "species": ["Cu", "Cu", "Cu", "Cu", "Be", "Be", "Cu", "Cu", "Be", "Be", "Cu", "Cu", "Cu", "Cu", "Be", "Be", "Be", "Be", "Be", "Be", "Be", "Be", "Cu", "Cu", "Be", "Be", "Be", "Be", "Cu", "Cu", "Be", "Be", "Be", "Be", "Cu", "Cu", "Cu", "Cu", "Cu", "Cu", "Si", "Si", "Si", "Si", "Si", "Si", "Si", "Si", "Si", "Si", "Si", "Si", "Si", "Si", "Si", "Si", "Si", "Si", "Si", "Si", "Si", "Si", "Si", "Si", "Si", "Si", "Si", "Si", "Si", "Si", "Si", "Si", "Si", "Si", "Si", "Si", "Si", "Si", "Si", "Si", "Si", "Si", "Si", "Si", "Si", "Si", "Si", "Si", "Si", "Si", "Si", "Si", "Si", "Si", "Si", "Si", "Si", "Si", "Si", "Si", "Si", "Si", "Si", "Si", "Si", "Si", "Si", "Si", "Si", "Si", "Si", "Si", "Si", "Si", "Si", "Si", "Si", "Si", "Si", "Si", "Si", "Si", "Si", "Si", "Si", "Si", "Si", "Si", "Si", "Si", "Si", "Si", "Si", "Si", "Si", "Si", "Si", "Si", "Si", "Si", "Si", "Si", "Si", "Si", "Si", "Si", "Si", "Si", "Si", "Si", "Si", "Si", "Si", "Si", "Si", "Si", "Si", "Si", "Si", "Si", "Si", "Si", "Si", "Si", "Si", "Si", "Si", "Si", "Cu", "Cu", "Cu", "Cu", "Cu", "Si", "Cu", "Be", "Be", "Be", "Be", "Be", "Be", "Be", "Cu", "Cu", "Cu", "Cu", "Be", "Be", "Be", "Be", "Cu", "Cu", "Be", "Be", "Be", "Be", "Be", "Cu", "Be", "Cu", "Cu", "Be", "Be", "Cu", "Cu", "Cu", "Cu", "Cu", "Cu", "Be", "Cu", "Be", "Cu", "Be", "Cu", "Be", "Cu", "Be", "Cu", "Be", "Cu", "Be", "Cu", "Be", "Cu", "Be", "Cu", "Be", "Cu", "Be", "Cu", "Be", "Cu", "Be", "Cu", "Be", "Cu", "Be", "Cu", "Be", "Cu", "Be", "Cu", "Be", "Cu", "Be", "Cu", "Be", "Cu", "Be", "Cu", "Be", "Cu", "Be", "Cu", "Be", "Cu", "Be", "Cu", "Be", "Cu", "Be", "Cu", "Be", "Cu", "Be", "Cu", "Be"], "cartesian_positions_angstrom": [[6.749, 5.754, -15.519], [2.902, 5.752, -15.52], [2.868, 8.425, -15.506], [6.714, 8.424, -15.506], [0.963, 7.082, -15.448], [4.804, 7.081, -15.446], [6.714, 3.095, -15.447], [2.868, 3.093, -15.448], [4.808, 9.766, -15.446], [0.964, 9.765, -15.445], [6.746, 11.081, -15.431], [2.892, 0.426, -15.41], [2.898, 11.082, -15.435], [6.741, 0.426, -15.409], [4.809, 4.417, -15.438], [0.965, 4.416, -15.437], [4.812, 12.437, -15.422], [0.974, 12.435, -15.425], [0.961, 1.744, -15.424], [4.808, 1.742, -15.42], [6.765, 1.8, -13.608], [2.919, 1.798, -13.61], [0.923, 8.406, -13.62], [4.771, 8.406, -13.62], [6.698, 12.4, -13.599], [2.853, 12.398, -13.603], [6.69, 4.496, -13.632], [2.844, 4.491, -13.634], [4.833, 5.758, -13.604], [0.988, 5.758, -13.603], [2.931, 9.679, -13.605], [6.778, 9.676, -13.6], [2.863, 7.077, -13.655], [6.709, 7.074, -13.654], [0.913, 3.106, -13.551], [4.761, 3.105, -13.55], [1.0, 11.079, -13.558], [4.847, 11.078, -13.556], [4.82, 0.431, -13.484], [0.974, 0.43, -13.491], [7.697, 8.862, -11.46], [1.899, 12.194, -11.465], [5.745, 12.196, -11.463], [3.847, 8.864, -11.463], [0.026, 2.173, -11.454], [3.872, 2.173, -11.454], [5.812, 5.508, -11.459], [1.964, 5.508, -11.459], [1.917, 9.975, -10.604], [5.763, 9.974, -10.608], [5.8, 3.291, -10.603], [1.954, 3.291, -10.602], [0.024, 6.635, -10.614], [3.871, 6.635, -10.617], [3.837, 13.295, -10.593], [7.686, 13.295, -10.593], [1.937, 9.979, -8.242], [5.783, 9.981, -8.245], [5.777, 3.315, -8.242], [1.93, 3.313, -8.241], [3.854, 6.646, -8.251], [0.007, 6.646, -8.249], [-0.002, 13.307, -8.234], [3.846, 13.308, -8.234], [1.93, 7.758, -7.462], [3.852, 4.429, -7.461], [5.776, 7.76, -7.463], [0.012, 11.089, -7.457], [0.007, 4.429, -7.461], [3.857, 11.089, -7.457], [5.77, 1.099, -7.456], [1.923, 1.096, -7.457], [5.77, 7.773, -5.104], [1.923, 7.773, -5.104], [0.0, 11.104, -5.104], [5.77, 1.11, -5.104], [3.846, 11.104, -5.104], [1.923, 1.11, -5.104], [0.0, 4.442, -5.104], [3.846, 4.442, -5.104], [0.0, 8.883, -4.318], [3.846, 8.883, -4.318], [1.923, 12.214, -4.318], [0.0, 2.221, -4.318], [5.77, 12.214, -4.318], [3.846, 2.221, -4.318], [1.923, 5.552, -4.318], [5.77, 5.552, -4.318], [0.0, 8.883, -1.963], [3.846, 8.883, -1.963], [1.923, 12.214, -1.963], [0.0, 2.221, -1.963], [5.77, 12.214, -1.963], [3.846, 2.221, -1.963], [1.923, 5.552, -1.963], [5.77, 5.552, -1.963], [1.923, 9.993, -1.178], [5.77, 9.993, -1.178], [3.846, 13.324, -1.178], [1.923, 3.331, -1.178], [0.0, 0.0, -1.178], [5.77, 3.331, -1.178], [3.846, 6.662, -1.178], [0.0, 6.662, -1.178], [1.923, 9.993, 1.178], [5.77, 9.993, 1.178], [3.846, 13.324, 1.178], [1.923, 3.331, 1.178], [7.693, 13.324, 1.178], [5.77, 3.331, 1.178], [3.846, 6.662, 1.178], [7.693, 6.662, 1.178], [3.846, 11.104, 1.963], [0.0, 11.104, 1.963], [5.77, 1.11, 1.963], [3.846, 4.442, 1.963], [1.923, 1.11, 1.963], [0.0, 4.442, 1.963], [5.77, 7.773, 1.963], [1.923, 7.773, 1.963], [3.846, 11.104, 4.318], [7.693, 11.104, 4.318], [5.77, 1.11, 4.318], [3.846, 4.442, 4.318], [1.923, 1.11, 4.318], [7.693, 4.442, 4.318], [5.77, 7.773, 4.318], [1.923, 7.773, 4.318], [5.77, 12.214, 5.104], [1.923, 12.214, 5.104], [0.0, 2.221, 5.104], [5.77, 5.552, 5.104], [3.846, 2.221, 5.104], [1.923, 5.552, 5.104], [0.0, 8.883, 5.104], [3.846, 8.883, 5.104], [3.85, 8.908, 7.453], [1.912, 5.568, 7.454], [5.762, 5.569, 7.456], [7.673, 2.229, 7.453], [0.004, 8.899, 7.458], [3.836, 2.228, 7.457], [1.92, 12.228, 7.461], [5.768, 12.225, 7.463], [3.836, 6.69, 8.216], [1.903, 3.342, 8.211], [5.751, 3.353, 8.239], [7.683, 6.682, 8.237], [3.844, 13.336, 8.249], [7.689, 13.34, 8.249], [1.928, 10.01, 8.246], [5.777, 10.007, 8.25], [3.826, 6.717, 10.565], [1.886, 3.337, 10.556], [7.67, 6.686, 10.596], [5.783, 3.343, 10.606], [1.916, 10.02, 10.611], [3.865, 13.342, 10.613], [0.021, 13.346, 10.613], [5.762, 10.011, 10.616], [3.796, 4.482, 11.323], [1.887, 7.8, 11.46], [7.675, 4.476, 11.452], [5.799, 1.131, 11.468], [1.958, 1.143, 11.462], [5.736, 7.789, 11.474], [3.852, 11.12, 11.477], [0.005, 11.126, 11.473], [0.979, 6.378, 13.478], [4.832, 3.608, 13.539], [4.861, 9.037, 13.558], [1.035, 9.029, 13.55], [4.928, 6.434, 13.562], [2.935, 5.01, 13.53], [0.907, 3.655, 13.567], [6.725, 13.034, 13.656], [2.88, 13.028, 13.664], [6.803, 10.418, 13.613], [2.862, 2.25, 13.653], [2.95, 10.437, 13.621], [2.889, 7.693, 13.605], [6.732, 2.257, 13.658], [1.009, 1.004, 13.62], [4.854, 1.008, 13.623], [0.942, 11.694, 13.622], [4.794, 11.692, 13.629], [6.756, 7.755, 13.616], [6.783, 4.963, 13.636], [4.859, 5.019, 15.391], [0.996, 7.689, 15.434], [2.925, 9.017, 15.429], [6.772, 6.367, 15.41], [4.869, 7.724, 15.481], [1.001, 10.343, 15.451], [0.956, 5.041, 15.464], [4.85, 2.337, 15.468], [4.834, 10.342, 15.462], [6.778, 9.049, 15.451], [0.989, 2.341, 15.455], [6.756, 3.672, 15.472], [2.91, 3.68, 15.481], [4.832, 13.014, 15.467], [0.992, 13.016, 15.464], [6.745, 11.684, 15.514], [2.898, 11.682, 15.514], [2.94, 6.38, 15.483], [2.93, 1.027, 15.534], [6.774, 1.008, 15.539], [4.833, 6.347, 17.326], [6.77, 5.048, 17.343], [0.99, 6.369, 17.337], [2.898, 5.029, 17.371], [4.834, 9.022, 17.354], [6.764, 7.679, 17.334], [0.98, 9.011, 17.34], [2.93, 7.698, 17.358], [4.861, 11.675, 17.369], [6.755, 10.329, 17.37], [1.017, 11.672, 17.363], [2.908, 10.317, 17.356], [4.814, 1.022, 17.382], [6.767, 13.008, 17.388], [0.966, 1.027, 17.378], [2.92, 13.014, 17.377], [4.851, 3.71, 17.329], [6.76, 2.374, 17.374], [1.001, 3.695, 17.345], [2.92, 2.385, 17.375], [2.922, 6.355, 19.252], [4.837, 5.032, 19.25], [6.762, 6.354, 19.247], [0.994, 5.039, 19.244], [2.913, 9.009, 19.255], [4.835, 7.673, 19.245], [6.758, 9.002, 19.249], [0.991, 7.673, 19.25], [2.911, 11.673, 19.25], [4.839, 10.325, 19.256], [6.761, 11.673, 19.26], [0.992, 10.322, 19.251], [2.918, 1.032, 19.259], [4.833, 13.01, 19.254], [6.763, 1.035, 19.257], [0.986, 13.013, 19.25], [2.913, 3.703, 19.26], [4.841, 2.394, 19.244], [6.755, 3.707, 19.247], [0.993, 2.386, 19.251], [0.993, 6.352, 21.168], [2.924, 5.036, 21.163], [4.838, 6.351, 21.163], [6.77, 5.036, 21.158], [1.004, 9.003, 21.161], [2.909, 7.667, 21.159], [4.849, 9.005, 21.162], [6.754, 7.669, 21.157], [0.968, 11.674, 21.129], [2.918, 10.32, 21.131], [4.814, 11.674, 21.132], [6.764, 10.314, 21.134], [1.016, 1.03, 21.137], [2.92, 13.011, 21.121], [4.861, 1.03, 21.132], [6.764, 13.017, 21.126], [0.984, 3.702, 21.164], [2.908, 2.386, 21.14], [4.826, 3.7, 21.163], [6.754, 2.386, 21.138]]}}], "notes_on_the_results": {"notes": ["the search could add or remove atoms at the chemical potentials given, as if from a reservoir, and the interface energy includes what that gained; had the two crystals been their only source, with pure elements left over, the same cells would give 0.84 J/m², or less if those elements reacted in turn"]}, "run_times": ["structure search with the learned potential PET-MAD, 6 runs (93 to 268 atoms): 612 to 2,041 s each on 16 vCPUs (AMD EPYC).", "r²SCAN relaxation in our DFT code, 3 runs (93 to 268 atoms): 43 to 348 s each on 16 vCPUs (AMD EPYC).", "r²SCAN single point in our DFT code (93 atoms): 441 s on 16 vCPUs (AMD EPYC).", "r²SCAN single point in our DFT code, 2 runs (93 to 268 atoms): 140 to 284 s each on 16 vCPUs (AMD EPYC)."]}